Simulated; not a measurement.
{"formula": "Na8GeAs4", "space_group": "Fd-3m", "property": "point defect", "of": {"defect": "As vacancy"}, "method": {"name": "HSE06 supercell at one k-point, with the atoms held where r²SCAN left them after a search in PBEsol, and corrected for its size", "program": "VASP 6.6.1, with our DFT code for the band gap and the permittivities, our DFT code for the step to the valence-band top, and pydefect 0.10.1 for the correction", "known_error": "Seven anion vacancies' levels were 0.5 eV from measured ones on average. Any check of this hybrid's levels against measurement, here or in the notes, used r²SCAN's step from the supercell's highest filled level to the valence-band top. None was repeated with the hybrid's own step, which is used here. That step is calculated in our DFT code, and is taken to be the same in VASP."}, "notes": ["Charges from +3 to −3 were calculated, in a supercell of 52 atoms whose images lie 9.7 Å apart. There, at one mean-value k-point, away from Γ, VASP relaxed 21 defect structures with PBEsol, and then, with r²SCAN, the best at each charge that the defect held. A relaxation stops, often at its first step in the second functional, once it is predicted to gain under 4 meV more in the first or 8 meV in the second, and that gain is counted. One that runs out of steps may have up to 50 meV left. The size correction (after Kumagai and Oba) uses a static permittivity of 10.3, from our DFT code's perturbation theory with r²SCAN. That functional gives this crystal a direct gap of only 0.44 eV, so the permittivity is a rough one, from a coarse k-mesh that avoids the points of high symmetry.", "A shallow level's depth isn't the hybrid's own, since the model takes its mass and permittivity from the study in r²SCAN."], "caution": "Some of these results are doubtful; see the notes after them.", "structure": {"origin_choice": 2, "cell": {"a": 13.732}, "sites": [["Na", "16c", 0, 0, 0], ["Na", "48f", 0.3986, 0.125, 0.125], ["Ge", "8a", 0.125, 0.125, 0.125], ["As", "32e", 0.2304, 0.2304, 0.2304]], "relaxed_in": "r²SCAN", "starting_structure": "a guess, made by putting other elements into another crystal's structure, and relaxing or resizing it with learned potentials"}, "values": {"host_band_gap_eV": 0.71, "stable_charges": [2, 1, 0], "transition_levels": [{"charges": "+2/+1", "above_valence_band_eV": 0.12, "below_conduction_band_eV": 0.58}, {"charges": "+1/0", "above_valence_band_eV": 0.68, "below_conduction_band_eV": 0.02, "kind": "shallow donor"}]}, "ground_state": {"method": "r²SCAN", "program": "our DFT code", "energy_above_hull_meV_per_atom": 0, "magnetic_order": "none"}, "notes_on_the_results": {"notes": ["VASP then ran HSE06 on four of the defect's structures and on the perfect cell, with the atoms held. Those are the states that were stable in r²SCAN or might become so, and the hybrid hasn't tested any other charge. The valence-band top is the perfect cell's highest level, moved by HSE06's own step from its k-point to the true top, and the gap of 0.7 eV is HSE06's by our DFT code. The step from the perfect cell's highest filled level to the valence-band top is 0.08 eV, by two HSE06 runs in our DFT code on r²SCAN's structures: the perfect supercell at its one k-point, and the crystal's own cell on a k-mesh. Having only one k-point shifts that level, usually downwards through the exact exchange, and counting the step from it cancels that error.", "As the Fermi level rises through the gap, the defect's charge goes from +2 to +1, then 0. (+2/+1) lies 0.12 eV above the valence-band top and 0.58 eV below the conduction-band bottom. (+1/0) is shallow: no deeper state of its electron was found, and a hydrogen-like model with a calculated band mass of 0.16 free-electron masses binds it by roughly 0.021 eV. No negative state was found to be stable in the gap.", "Counting from the valence-band top, the study from r²SCAN's energies, in the same gap, has (+2/+1) at 0.13 eV; (+1/0) shallow, about 0.021 eV from the conduction-band bottom by a hydrogen-like model.", "At a charge of +2, with one unpaired electron and 78% of the atoms' spin on one Ge and three As, its nearest Ge (at first 2.51 Å away) moves about 0.05 Å outwards, and its 3 nearest Na (at first 3.03 Å away) move about 0.2 Å outwards. At a charge of +1, its nearest Ge (at first 2.51 Å away) moves about 0.2 Å inwards, and its 3 nearest Na (at first 3.03 Å away) move about 0.15 Å outwards.", "That near the valence-band top, and at so high a charge, (+2/+1) may not lie in the gap at all, given the error of the correction for the cell's size. No search was made for a distortion that traps its electron on the host's atoms, and one so light is taken to stay free.", "The remaining notes are on the crystal's structure and ground state.", "In r²SCAN, a gap as narrow as this crystal's is often half the real one, or less."]}, "run_times": {"this_property": ["Our DFT code, r²SCAN single point (26 atoms, 16 k-points): 12 s on 4 vCPUs (Intel Xeon).", "Our DFT code, HSE06 single point with band energies (26 atoms, 3×3×3 k-mesh, bands at 1 k-point): 44 s on 32 vCPUs (AMD EPYC).", "Our DFT code, r²SCAN single point with band energies (26 atoms, 3×3×3 k-mesh, bands at 4 k-points): 25 s on 4 vCPUs (Intel Xeon).", "Our DFT code, r²SCAN DFPT permittivity and Born charges with their ground state (26 atoms, 16 k-points): 5.1 min on 16 vCPUs (AMD EPYC).", "Our DFT code, r²SCAN DFPT Γ-point phonons with their ground state (26 atoms, 16 k-points): 27 min on 16 vCPUs (Intel Xeon).", "pydefect, finite-size charge corrections, 29 runs: 2 to 3 s each on 4 vCPUs, summing to 63 s.", "Our DFT code, HSE06 single point of the perfect supercell for the step to the valence-band top (52 atoms, 1 k-point): 32 s on 16 vCPUs (Intel Xeon).", "Our DFT code, HSE06 single point with band edges for the step to the valence-band top (26 atoms, 64 k-points): 64 s on 16 vCPUs (Intel Xeon).", "Its runs, timed or not, include those on the perfect crystal, and the semilocal search for the defect's structures."]}}